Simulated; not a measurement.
{"formula": "Ca5Ga6O14", "space_group": "Cmc2_1", "property": "surface energy and band edges", "of": {"face": "(0 0 1)", "terminations": ["2 Ca, with O at 0.66 Å beneath it as cut", "3 Ca, with 2 O at 0.93 Å beneath it as cut"]}, "method": {"name": "r²SCAN on a slab", "program": "dft"}, "notes": ["Those differ slightly, which adds to the error of any difference between the runs, and can by itself fail a check.", "The slab's two sides differ, so its energy and stress are their means, and any pair of numbers is in the order of the terminations.", "The slab is bare and stoichiometric. A learned potential (PET-OMat) chose its cut.", "The remaining notes are on the crystal's structure and ground state.", "The gap in r²SCAN is typically 20 to 30% too narrow, by our tests."], "caution": "Some of these results are doubtful; see the notes after them.", "structure": {"cell": {"a": 11.49, "b": 11.269, "c": 10.473}, "sites": [["Ca", "4a", 0, 0.0268, 0], ["Ca", "8b", 0.1427, 0.316, 0.0452], ["Ca", "8b", 0.1586, 0.3999, 0.4974], ["Ga", "4a", 0, 0.1997, 0.3049], ["Ga", "4a", 0, 0.4997, 0.2799], ["Ga", "8b", 0.1437, 0.1453, 0.7371], ["Ga", "8b", 0.244, 0.097, 0.2687], ["O", "4a", 0, 0.1129, 0.6723], ["O", "4a", 0, 0.2005, 0.1314], ["O", "4a", 0, 0.3534, 0.3672], ["O", "4a", 0, 0.4884, 0.1082], ["O", "8b", 0.1253, 0.1245, 0.3794], ["O", "8b", 0.1263, 0.4342, 0.8665], ["O", "8b", 0.1608, 0.1494, 0.9096], ["O", "8b", 0.2138, 0.2781, 0.6626], ["O", "8b", 0.2346, 0.028, 0.654]], "relaxed_in": "r²SCAN", "starting_structure": "a calculated one from the Materials Project", "slab": {"atoms": 100, "thickness_A": 20.9, "surface_cell": {"a": 8.05, "b": 8.05, "gamma": 91.1}}}, "values": {"mean_surface_energy_J_per_m2": null, "ionisation_energy_eV": null, "electron_affinity_eV": null}, "ground_state": {"method": "r²SCAN", "program": "dft", "energy_above_hull_meV_per_atom": 2, "magnetic_order": "none"}, "notes_on_the_results": {"notes": ["As cut, the slab has an electric field inside, from a polar cut or from charge that passes between its sides, and it wasn't relaxed. Another termination of this face needn't have one. Such a field tilts a slab's levels, and makes its energy depend on its thickness. So its figures are unreliable, and none is given as a value.", "The cut breaks 18.5 Ca–O (2.30 to 2.51 Å) bonds per nm², besides 3.1 Ca–O (3.20 Å) contacts, for the two new faces together."], "on_the_method": {"known_error": "None applies, since it gives no value."}}, "run_times": {"this_property": ["The learned potential PET-OMat, first guess at the structure, which DFT may not use (50 atoms): 13 s on 4 vCPUs (Intel Xeon).", "The learned potential PET-OMat, screening and relaxations of candidate slabs, 6 runs: from 2.5 min (at most 128 atoms, 1 face) to 19 min (at most 200 atoms, 8 faces) on 16 vCPUs (AMD EPYC), summing to 47 min.", "r²SCAN relaxation in a fixed cell, 6 runs (4 k-points, cell with vacuum): from 46 s (100 atoms, 6 steps) to 2.5 min (150 atoms, 6 steps) on 16 vCPUs (AMD EPYC), summing to 9.0 min.", "r²SCAN single point, 13 runs: from 16 s (50 atoms, 3×3×3 k-mesh) to 1.7 min (150 atoms, 6 k-points, cell with vacuum) on 16 vCPUs (AMD EPYC), summing to 14 min.", "r²SCAN single point, 3 runs (50 atoms): from 35 s (18 k-points) to 49 s (20 k-points) on 4 vCPUs (AMD EPYC), summing to 2.1 min.", "r²SCAN single point with band energies, 3 runs (150 atoms, cell with vacuum): from 3.4 min (4 k-points, bands at 12 k-points) to 6.2 min (6 k-points, bands at 14 k-points) on 16 vCPUs (AMD EPYC), summing to 14 min.", "r²SCAN single point with band energies, 2 runs (50 atoms, bands at 1 k-point): 26 s (8 k-points) and 38 s (16 k-points) on 4 vCPUs (AMD EPYC).", "r²SCAN single point, 2 runs (100 atoms, cell with vacuum): 3.8 min (9 k-points) and 13 min (49 k-points) on 16 vCPUs (AMD EPYC).", "HSE06 single point with band energies (50 atoms, 8 k-points, bands at 1 k-point): 81 s on 16 vCPUs (AMD EPYC).", "HSE06 single point, 2 runs (100 atoms, 4 k-points, cell with vacuum): 89 min each on 32 vCPUs.", "Together these used 122 vCPU-hours.", "These runs were for 5 cuts of its faces together."]}}